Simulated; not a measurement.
{"formula": "YCuS2", "space_group": "P2_12_12_1", "property": "second-order optical susceptibility", "method": {"name": "r²SCAN perturbation theory to third order, for the electrons at low frequency with the ions held", "program": "The DFT code, with our own scripts for the figures over directions", "known_error": "In our tests on CdTe, ZnGeP₂, GaAs and ZnO, whose gaps in r²SCAN are under 1.5 eV, the largest entries were 1.2, 1.2, 1.35 and 3.2 times those measured with infrared light (ZnO's by Zu et al., arXiv:2304.14532), and a smaller entry was far rougher."}, "notes": ["The response has local fields but no excitons, and keeps r²SCAN's own gap, which is about 1.3 eV on its k-mesh, though a mesh can miss the band edges.", "d is half of χ⁽²⁾, in Voigt's notation with x, y and z along a, b and c. Symmetry, and Kleinman's at low frequency, gives the entries that aren't listed, and all change sign in the inverted crystal.", "A powder's d is Kurtz and Perry's root mean square over orientations, which ignores phase matching. The largest d is a size, without its sign.", "Miller's ratio is the powder's d over the cube of the mean linear susceptibility.", "Copper's filled 3d levels lie too high in r²SCAN, which often makes the gap far too narrow, so the electrons' response may be several times too large.", "The remaining notes are on the crystal's structure and ground state.", "r²SCAN puts Cu's and Ag's filled d levels too high, so such a compound's gap is typically 0.6 to 1.1 eV too narrow, and can close."], "caution": "The crystal's structure or ground state is in some doubt; see the notes after the results.", "values": {"powder_d_pm_per_V": 2.41, "largest_d_with_pump_and_harmonic_polarised_alike_pm_per_V": 3.3, "light_polarised_for_that_d": "at θ = 55° from z and φ = 45° from x", "d_pm_per_V": {"d14": 2.86}, "refractive_indices_for_light_polarised": {"along a": 2.666, "along b": 2.867, "along c": 2.84}, "miller_ratio_pm_per_V": 0.008}, "structure": {"cell": {"a": 4.21, "b": 6.059, "c": 12.557}, "sites": [["Y", "4a", 0.2272, 0.1862, 0.1233], ["Cu", "4a", 0.008, 0.3111, 0.6287], ["S", "4a", 0.2266, 0.1127, 0.7767], ["S", "4a", 0.2331, 0.5241, 0.9804]], "relaxed_in": "r²SCAN", "starting_structure": "a calculated one from the Materials Cloud three-dimensional crystals database, as copied in the data set Massive Atomic Diversity"}, "ground_state": {"method": "r²SCAN", "program": "dft", "energy_above_hull_meV_per_atom": 52, "magnetic_order": "none"}, "notes_on_the_results": {"notes": ["The remaining notes are on the crystal's structure and ground state.", "The crystal lies 52 meV per atom above another structure of this formula, one from the Materials Project in space group Pnma."]}, "run_times": {"this_property": ["r²SCAN DFPT Raman tensors and χ⁽²⁾ with their ground state (16 atoms, 48 k-points, 352-point k-mesh for the density and further k-points of its own for the field's response): 7.5 min on 16 vCPUs (Intel Xeon)."]}}